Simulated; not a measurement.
{"series": "Wurtzites with 2 Zn on cation sites and 2 Zr on cation sites, in a cell of 48 formula units, stress-free", "what_changes": "the host", "about": "These values are gathered from the members' own records, and the series may have further members that aren't given here. A pair of members is compared in the methods that have both. The methods disagree on it if two put it in opposite orders, each by more than any stated margin, and it's otherwise too close to tell if one is within that margin. Signs are counted likewise. A percentage is null where the mean size is within the margin. Agreement between methods doesn't show that they're right.", "quantities": [{"quantity": "the rock salt phase's energy over the wurtzite phase's, in meV per formula unit", "methods_and_checks": ["DFT, from structures that the learned potential PET-MAD proposed. Each semilocal functional has its own relaxations, and any other method is a single point on those of r²SCAN+rVV10. Rock salt's cations are always quasi-random. The nearest checks against measurements follow, for r²SCAN+rVV10. The dopant's share past which rock salt is lower than wurtzite, against where it first appears in films: 33% off on 4 values (mark 25%). This missed our marks. It's 49% against 35 to 40% in AlScN, 37% against 58% in ZnMgO, and 19% against 30% in AlCrN."], "members": [{"member": "AlN", "r²SCAN+rVV10": 314.3, "r²SCAN": 356.6, "PBEsol": 222.9, "LDA": 211.1, "HSE06": 305.3}, {"member": "GaN", "r²SCAN+rVV10": 795.9, "r²SCAN": 851.4, "PBEsol": 765.1, "LDA": 781.7, "HSE06": 857.3}, {"member": "Al0.75Sc0.25N", "r²SCAN+rVV10": 153.8, "r²SCAN": 199.4, "PBEsol": 76.5, "LDA": 57.1, "HSE06": 158.6}], "agreement": {"margin": 2.0, "all methods": {"on_each_member's_sign": {"agree": 3, "disagree": 0}, "on_each_pair's_order": {"agree": 3, "disagree": 0}}, "r²SCAN against r²SCAN+rVV10": {"on_each_member's_sign": {"agree": 3, "disagree": 0}, "on_each_pair's_order": {"agree": 3, "disagree": 0}, "mean_difference": 47.8, "mean_absolute_difference_as_percent_of_the_mean_size": 11.3, "mean_absolute_difference_in_changes_between_members_as_percent_of_their_mean_size": 2.1}, "PBEsol against r²SCAN+rVV10": {"on_each_member's_sign": {"agree": 3, "disagree": 0}, "on_each_pair's_order": {"agree": 3, "disagree": 0}, "mean_difference": -66.5, "mean_absolute_difference_as_percent_of_the_mean_size": 15.8, "mean_absolute_difference_in_changes_between_members_as_percent_of_their_mean_size": 9.4}, "LDA against r²SCAN+rVV10": {"on_each_member's_sign": {"agree": 3, "disagree": 0}, "on_each_pair's_order": {"agree": 3, "disagree": 0}, "mean_difference": -71.4, "mean_absolute_difference_as_percent_of_the_mean_size": 16.9, "mean_absolute_difference_in_changes_between_members_as_percent_of_their_mean_size": 13.9}, "HSE06 against r²SCAN+rVV10": {"on_each_member's_sign": {"agree": 3, "disagree": 0}, "on_each_pair's_order": {"agree": 3, "disagree": 0}, "mean_difference": 19.1, "mean_absolute_difference_as_percent_of_the_mean_size": 5.9, "mean_absolute_difference_in_changes_between_members_as_percent_of_their_mean_size": 11.0}}}, {"quantity": "the wurtzite phase's gap, in eV", "methods_and_checks": ["DFT, from structures that the learned potential PET-MAD proposed. Each semilocal functional has its own relaxations, and any other method is a single point on those of r²SCAN+rVV10. The gap counts a defect's level. The nearest checks against measurements follow. The HSE06 gap, against AlScN, AlBN, AlYN and ZnMgO films: 12% off on 13 values (mark 10%); the changes are 39% off; 7 of 8 go the right way. This missed our marks."], "members": [{"member": "AlN", "r²SCAN+rVV10": 3.95, "r²SCAN": 3.97, "PBEsol": 3.47, "LDA": 3.47, "HSE06": 4.84}, {"member": "GaN", "r²SCAN+rVV10": 2.21, "r²SCAN": 2.21, "PBEsol": 1.76, "LDA": 1.98, "HSE06": 3.12}, {"member": "Al0.75Sc0.25N", "r²SCAN+rVV10": 3.08, "r²SCAN": 3.11, "PBEsol": 2.7, "LDA": 2.67, "HSE06": 3.92}], "agreement": {"margin": 0.03, "all methods": {"on_each_member's_sign": {"agree": 3, "disagree": 0}, "on_each_pair's_order": {"agree": 3, "disagree": 0}}, "r²SCAN against r²SCAN+rVV10": {"on_each_member's_sign": {"agree": 3, "disagree": 0}, "on_each_pair's_order": {"agree": 3, "disagree": 0}, "mean_difference": 0.0167, "mean_absolute_difference_as_percent_of_the_mean_size": 0.5, "mean_absolute_difference_in_changes_between_members_as_percent_of_their_mean_size": 1.7}, "PBEsol against r²SCAN+rVV10": {"on_each_member's_sign": {"agree": 3, "disagree": 0}, "on_each_pair's_order": {"agree": 3, "disagree": 0}, "mean_difference": -0.437, "mean_absolute_difference_as_percent_of_the_mean_size": 14.2, "mean_absolute_difference_in_changes_between_members_as_percent_of_their_mean_size": 5.7}, "LDA against r²SCAN+rVV10": {"on_each_member's_sign": {"agree": 3, "disagree": 0}, "on_each_pair's_order": {"agree": 3, "disagree": 0}, "mean_difference": -0.373, "mean_absolute_difference_as_percent_of_the_mean_size": 12.1, "mean_absolute_difference_in_changes_between_members_as_percent_of_their_mean_size": 14.4}, "HSE06 against r²SCAN+rVV10": {"on_each_member's_sign": {"agree": 3, "disagree": 0}, "on_each_pair's_order": {"agree": 3, "disagree": 0}, "mean_difference": 0.88, "mean_absolute_difference_as_percent_of_the_mean_size": 28.6, "mean_absolute_difference_in_changes_between_members_as_percent_of_their_mean_size": 4.0}}}, {"quantity": "the barrier to uniform reversal by the layered hexagonal structure, in meV per formula unit", "methods_and_checks": ["DFT, from structures that the learned potential PET-MAD proposed. Each semilocal functional has its own relaxations, and any other method is a single point on those of r²SCAN+rVV10. A barrier is its top over the starting state, so it leaves out the larger climb from any lower structure on the way. Barriers have no measured values. The nearest checks against measurements follow, for r²SCAN+rVV10. The steepest slope of a uniform reversal's energy against its polarisation, in stress-free cells, against alloy films' coercive fields: 4.0 times as large on 9 values (mark 50%). This missed our marks. In clamped AlScN it's 6 times. Films switch by nuclei and moving walls. That slope's relative changes, against those of coercive fields: the changes are 39% off; 12 of 14 go the right way. This met our marks."], "members": [{"member": "AlN", "r²SCAN+rVV10": 208.8, "r²SCAN": 217.8, "PBEsol": 175.6, "LDA": 174.9, "HSE06": 205.0}, {"member": "GaN", "r²SCAN+rVV10": 427.0, "r²SCAN": 432.9, "PBEsol": 405.5, "LDA": 421.5, "HSE06": 426.9}, {"member": "Al0.75Sc0.25N", "r²SCAN+rVV10": 101.1, "r²SCAN": 110.3, "PBEsol": 70.1, "LDA": 64.9, "HSE06": 97.9}], "agreement": {"margin": 2.0, "all methods": {"on_each_member's_sign": {"agree": 3, "disagree": 0}, "on_each_pair's_order": {"agree": 3, "disagree": 0}}, "r²SCAN against r²SCAN+rVV10": {"on_each_member's_sign": {"agree": 3, "disagree": 0}, "on_each_pair's_order": {"agree": 3, "disagree": 0}, "mean_difference": 8.03, "mean_absolute_difference_as_percent_of_the_mean_size": 3.3, "mean_absolute_difference_in_changes_between_members_as_percent_of_their_mean_size": 1.0}, "PBEsol against r²SCAN+rVV10": {"on_each_member's_sign": {"agree": 3, "disagree": 0}, "on_each_pair's_order": {"agree": 3, "disagree": 0}, "mean_difference": -28.6, "mean_absolute_difference_as_percent_of_the_mean_size": 11.6, "mean_absolute_difference_in_changes_between_members_as_percent_of_their_mean_size": 3.6}, "LDA against r²SCAN+rVV10": {"on_each_member's_sign": {"agree": 3, "disagree": 0}, "on_each_pair's_order": {"agree": 3, "disagree": 0}, "mean_difference": -25.2, "mean_absolute_difference_as_percent_of_the_mean_size": 10.3, "mean_absolute_difference_in_changes_between_members_as_percent_of_their_mean_size": 9.4}, "HSE06 against r²SCAN+rVV10": {"on_each_member's_sign": {"agree": 3, "disagree": 0}, "on_each_pair's_order": {"agree": 3, "disagree": 0}, "mean_difference": -2.37, "mean_absolute_difference_as_percent_of_the_mean_size": 1.0, "mean_absolute_difference_in_changes_between_members_as_percent_of_their_mean_size": 1.1}}}, {"quantity": "the barrier on the lowest free path found, in meV per formula unit", "methods_and_checks": ["DFT, from structures that the learned potential PET-MAD proposed. Each semilocal functional has its own relaxations, and any other method is a single point on those of r²SCAN+rVV10. A barrier is its top over the starting state, so it leaves out the larger climb from any lower structure on the way. On a free path the rows of atoms needn't reverse in step, so its barrier depends on the cell's size. The main method is r²SCAN+rVV10. The other methods have only the saddle that is highest in the main one. Barriers have no measured values. The nearest checks against measurements follow, for r²SCAN+rVV10. The steepest slope of a uniform reversal's energy against its polarisation, in stress-free cells, against alloy films' coercive fields: 4.0 times as large on 9 values (mark 50%). This missed our marks. In clamped AlScN it's 6 times. Films switch by nuclei and moving walls. That slope's relative changes, against those of coercive fields: the changes are 39% off; 12 of 14 go the right way. This met our marks."], "members": [{"member": "AlN", "r²SCAN+rVV10": 84.2, "r²SCAN": 80.6, "PBEsol": 82.5, "LDA": 85.9, "HSE06": 81.2}, {"member": "GaN", "r²SCAN+rVV10": 116.3, "r²SCAN": 109.8, "PBEsol": 109.1, "LDA": 116.9, "HSE06": 106.0}, {"member": "Al0.75Sc0.25N", "r²SCAN+rVV10": 68.6, "r²SCAN": 65.9, "PBEsol": 63.7, "LDA": 65.5, "HSE06": 64.2}], "agreement": {"margin": 2.0, "all methods": {"on_each_member's_sign": {"agree": 3, "disagree": 0}, "on_each_pair's_order": {"agree": 3, "disagree": 0}}, "r²SCAN against r²SCAN+rVV10": {"on_each_member's_sign": {"agree": 3, "disagree": 0}, "on_each_pair's_order": {"agree": 3, "disagree": 0}, "mean_difference": -4.27, "mean_absolute_difference_as_percent_of_the_mean_size": 4.8, "mean_absolute_difference_in_changes_between_members_as_percent_of_their_mean_size": 8.0}, "PBEsol against r²SCAN+rVV10": {"on_each_member's_sign": {"agree": 3, "disagree": 0}, "on_each_pair's_order": {"agree": 3, "disagree": 0}, "mean_difference": -4.6, "mean_absolute_difference_as_percent_of_the_mean_size": 5.1, "mean_absolute_difference_in_changes_between_members_as_percent_of_their_mean_size": 11.5}, "LDA against r²SCAN+rVV10": {"on_each_member's_sign": {"agree": 3, "disagree": 0}, "on_each_pair's_order": {"agree": 3, "disagree": 0}, "mean_difference": -0.267, "mean_absolute_difference_as_percent_of_the_mean_size": 2.0, "mean_absolute_difference_in_changes_between_members_as_percent_of_their_mean_size": 10.1}, "HSE06 against r²SCAN+rVV10": {"on_each_member's_sign": {"agree": 3, "disagree": 0}, "on_each_pair's_order": {"agree": 3, "disagree": 0}, "mean_difference": -5.9, "mean_absolute_difference_as_percent_of_the_mean_size": 6.6, "mean_absolute_difference_in_changes_between_members_as_percent_of_their_mean_size": 15.3}}}, {"quantity": "the polarisation that reverses by the layered hexagonal structure, in μC/cm²", "methods_and_checks": ["DFT, from structures that the learned potential PET-MAD proposed. Each semilocal functional has its own relaxations, and any other method is a single point on those of r²SCAN+rVV10. The nearest checks against measurements follow, for r²SCAN+rVV10. The polarisation, against the remanent one of AlScN, AlBN, AlYN, AlGdN, GaScN and ZnMgO films: 7% off on 15 values (mark 10%); the changes are 37% off; 6 of 6 go the right way. This met our marks."], "members": [{"member": "AlN", "r²SCAN+rVV10": 131.1, "r²SCAN": 130.9, "PBEsol": 130.0, "LDA": 132.1}, {"member": "GaN", "r²SCAN+rVV10": 131.4, "r²SCAN": 130.8, "PBEsol": 131.2, "LDA": 133.8}, {"member": "Al0.75Sc0.25N", "r²SCAN+rVV10": 112.8, "r²SCAN": 113.4, "PBEsol": 111.2, "LDA": 111.8}], "agreement": {"margin": 0.3, "all methods": {"on_each_member's_sign": {"agree": 3, "disagree": 0}, "on_each_pair's_order": {"agree": 2, "disagree": 0, "too_close_to_tell": 1}}, "r²SCAN against r²SCAN+rVV10": {"on_each_member's_sign": {"agree": 3, "disagree": 0}, "on_each_pair's_order": {"agree": 2, "disagree": 0, "too_close_to_tell": 1}, "mean_difference": -0.0667, "mean_absolute_difference_as_percent_of_the_mean_size": 0.4, "mean_absolute_difference_in_changes_between_members_as_percent_of_their_mean_size": 6.5}, "PBEsol against r²SCAN+rVV10": {"on_each_member's_sign": {"agree": 3, "disagree": 0}, "on_each_pair's_order": {"agree": 2, "disagree": 0, "too_close_to_tell": 1}, "mean_difference": -0.967, "mean_absolute_difference_as_percent_of_the_mean_size": 0.8, "mean_absolute_difference_in_changes_between_members_as_percent_of_their_mean_size": 7.5}, "LDA against r²SCAN+rVV10": {"on_each_member's_sign": {"agree": 3, "disagree": 0}, "on_each_pair's_order": {"agree": 2, "disagree": 0, "too_close_to_tell": 1}, "mean_difference": 0.8, "mean_absolute_difference_as_percent_of_the_mean_size": 1.2, "mean_absolute_difference_in_changes_between_members_as_percent_of_their_mean_size": 18.3}}}]}